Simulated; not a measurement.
{"formula": "Ca2OsH6", "space_group": "Fm-3m", "property": "elastic stiffness", "method": {"name": "r²SCAN, from the stresses under strains of about 1% with the atoms relaxed, at 0 K", "program": "dft", "known_error": "In our tests of r²SCAN on semiconductors and insulators without moments, the bulk modulus was typically 6% from the measured one (167 crystals), and the shear modulus 4%, mostly too high (57)."}, "notes": ["The constants are the independent ones, in Voigt's notation.", "The first three moduli are a polycrystal's, as Hill's means of Reuss's and Voigt's bounds, and they give the sound speeds and the Debye temperature. The hydrostatic bulk modulus is a single crystal's, in the limit of zero pressure. The minimum conductivity is Cahill's estimate of what vibrations alone would carry in the same solid fully disordered, at high temperature, and isn't the crystal's.", "An elastically stable crystal can still have unstable vibrations.", "The values leave out spin–orbit coupling.", "The remaining notes are on the crystal's structure and ground state.", "The gap in r²SCAN is typically 20 to 30% too narrow, by our tests.", "With spin–orbit coupling a gap in r²SCAN is usually too narrow, so it needn't be nearer the real one than the gap without."], "structure": {"cell": {"a": 7.212}, "sites": [["Ca", "8c", 0.25, 0.25, 0.25], ["Os", "4a", 0, 0, 0], ["H", "24e", 0.2375, 0, 0]], "relaxed_in": "r²SCAN", "starting_structure": "a calculated one from the Materials Project"}, "values": {"bulk_modulus_GPa": 63.3, "shear_modulus_GPa": 45.0, "young_modulus_GPa": 109, "poisson_ratio": 0.21, "elastically_stable": true, "elastic_constants_GPa": {"C11": 133, "C12": 28.6, "C44": 40.8}, "density_g_per_cm3": 4.89, "hydrostatic_bulk_modulus_GPa": 63.3, "bulk_modulus_bounds_GPa": [63.3, 63.3], "shear_modulus_bounds_GPa": [44.7, 45.3], "universal_anisotropy_index": 0.06, "bulk_over_shear_modulus": 1.41, "young_moduli_along_x_y_z_GPa": [123, 123, 123], "linear_compressibilities_along_x_y_z_per_TPa": [5.26, 5.26, 5.26], "longitudinal_sound_speed_km_per_s": 5.02, "transverse_sound_speed_km_per_s": 3.03, "mean_sound_speed_km_per_s": 3.35, "debye_temperature_K": 457, "minimum_lattice_thermal_conductivity_W_per_m_K": 1.3}, "ground_state": {"method": "r²SCAN", "program": "dft", "energy_above_hull_meV_per_atom": 0, "magnetic_order": "none"}, "run_times": {"this_property": ["r²SCAN relaxation in a fixed cell for the elastic constants, 3 runs (9 atoms, 6×6×6 k-mesh): from 7 s (1 step) to 23 s (4 steps) on 4 vCPUs (Intel Xeon), summing to 50 s."]}}